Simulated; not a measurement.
{"formula": "Ca2IrAu3Ga4", "space_group": "P-4m2", "property": "Mössbauer parameters", "of": {"nucleus": "197Au"}, "method": {"name": "r²SCAN", "program": "dft", "known_error": "Those of linear gold(I) were 11 to 38% too small, and those of square-planar gold(III) up to 1.9 mm/s off, most of all where the measured one is near zero."}, "notes": ["Spin–orbit coupling is left out, which can move the gradients at and beside Ir and Au. In our tests it moved some heavy elements' by next to nothing, and Bi's in Bi₂Se₃ by over half.", "The line was fitted to shifts from −1.47 to +2.45 mm/s, so one outside that range may be further off."], "structure": {"cell": {"a": 4.153, "c": 11.213}, "sites": [["Ca", "2g", 0, 0.5, 0.2463], ["Ir", "1a", 0, 0, 0], ["Au", "1b", 0.5, 0.5, 0], ["Au", "2g", 0, 0.5, 0.6445], ["Ga", "1c", 0.5, 0.5, 0.5], ["Ga", "1d", 0, 0, 0.5], ["Ga", "2g", 0, 0.5, 0.8702]], "relaxed_in": "r²SCAN", "starting_structure": "a calculated one from the Alexandria database"}, "values": {"sites": {"Au1": {"isomer_shift_mm_per_s": null, "quadrupole_splitting_mm_per_s": 1.8, "Vzz_1e21_V_per_m2": 16.9, "asymmetry": 0, "Vzz_axis": "along c"}, "Au2": {"isomer_shift_mm_per_s": null, "quadrupole_splitting_mm_per_s": -1.2, "Vzz_1e21_V_per_m2": -11.3, "asymmetry": 0.2, "Vzz_axis": "along c (towards a neighbouring Ga)"}}}, "ground_state": {"method": "r²SCAN", "program": "dft", "energy_above_hull_meV_per_atom": 40, "magnetic_order": "none"}, "notes_on_the_results": {"notes": ["The parameters are for atoms at rest. Velocities are for the γ ray of 77.3 keV. The splitting has the sign of eQVzz, for the ground level's tabulated quadrupole moment Q of +547 mb (Stone, IAEA, INDC(NDS)-0833, 2021). A site's number counts its element's sites in the structure's order.", "At Au1 the isomer shift comes out as +2.68 mm/s.", "At Au2 the isomer shift comes out as +4.81 mm/s.", "By Löwdin's projections in the DFT code, Au1's d orbitals hold 9.53 electrons, and dxy + dx²−y² − (dxz + dyz)/2 − dz² is −0.04, with z along the axis of Vzz; Au2's d orbitals hold 9.57 electrons, and dxy + dx²−y² − (dxz + dyz)/2 − dz² is +0.02, with z along the axis of Vzz. These counts move charge from anions to cations, so they compare only between sites with like neighbours, and to about 0.03 electron. A positive imbalance makes Vzz more positive, but uneven p orbitals, which aren't counted, often outweigh it.", "The isomer shift is against a source in Pt, from the density at the nucleus by a straight line that is fitted to the measured shifts of 12 sites. It misses those by nearly a fifth of their range, so the shift isn't given as a value."]}, "run_times": {"this_property": ["r²SCAN single point with electric field gradients (10 atoms, 1,960 k-points): 3.3 min on 4 vCPUs (Intel Xeon).", "r²SCAN single point with electric field gradients on a coarser k-mesh as a check (10 atoms, 968 k-points): 65 s on 4 vCPUs (Intel Xeon).", "r²SCAN single point (10 atoms, 432 k-points): 62 s on 4 vCPUs (Intel Xeon).", "Together these used 22 vCPU-minutes."]}}